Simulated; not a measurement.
{"formula": "Cu2HgSiSe4", "space_group": "Pmn2_1", "property": "point defect", "of": {"defect": "P on Si's site"}, "method": {"name": "HSE06 supercell at one k-point, with the atoms held where r²SCAN left them after a search in PBEsol, and corrected for its size", "program": "VASP 6.6.1, with our DFT code for the band gap and the permittivities, and pydefect 0.10.1 for the correction", "known_error": "Twenty donors' levels were 0.13 eV from measured ones on average, but the eight deeper than 0.1 eV were 0.3 off and the worst 1.2."}, "notes": ["Charges from +1 to −1 were calculated, in a supercell of 48 atoms whose images lie 9.5 Å apart. There, at one mean-value k-point, away from Γ, VASP relaxed nine defect structures with PBEsol, and then, with r²SCAN, the best at each charge that the defect held. A relaxation stops, often at its first step in the second functional, once it is predicted to gain under 4 meV more in the first or 8 meV in the second, and that gain is counted. One that runs out of steps may have up to 50 meV left. The size correction (after Kumagai and Oba) uses a static permittivity of 11.8 to 17.4 by axis, from our DFT code's perturbation theory with r²SCAN. That functional gives this crystal a direct gap of only 0.30 eV, so the permittivity is a rough one, from a coarse k-mesh that avoids the points of high symmetry.", "A DX centre isn't ruled out, since the search has missed that deep state of charge −1 in other such donors. Only the nearest neighbours are listed, so longer bonds may be left out.", "A shallow level's depth isn't the hybrid's own, since the model takes its mass and permittivity from the study in r²SCAN.", "The remaining notes are on the crystal's structure and ground state.", "The ground state's two gaps alone don't show whether spin–orbit coupling has inverted the bands.", "r²SCAN puts Cu's and Ag's filled d levels too high, so such a compound's gap is typically 0.6 to 1.1 eV too narrow, and can close."], "values": {"host_band_gap_eV": 1.05, "stable_charges": [1, 0], "transition_levels": [{"charges": "+1/0", "above_valence_band_eV": 1.05, "below_conduction_band_eV": 0.0, "kind": "shallow donor"}]}, "structure": {"cell": {"a": 8.035, "b": 6.81, "c": 6.589}, "sites": [["Cu", "4b", 0.2517, 0.1738, 0], ["Hg", "2a", 0, 0.6493, 0.002], ["Si", "2a", 0, 0.3214, 0.4939], ["Se", "2a", 0, 0.2886, 0.8426], ["Se", "2a", 0, 0.6492, 0.4066], ["Se", "4b", 0.2268, 0.1574, 0.3642]], "relaxed_in": "r²SCAN", "starting_structure": "a calculated one from the Materials Project"}, "ground_state": {"method": "r²SCAN", "program": "our DFT code", "energy_above_hull_meV_per_atom": 0, "magnetic_order": "none"}, "notes_on_the_results": {"notes": ["VASP then ran HSE06 on three of the defect's structures and on the perfect cell, with the atoms held. Those are the states that were stable in r²SCAN or might become so, and the hybrid hasn't tested any other charge. The valence-band top is the perfect cell's highest level, moved by r²SCAN's step from its k-point to the true top, and the gap of 1.0 eV is HSE06's by our DFT code. These values leave out spin–orbit coupling, which narrows the ground state's gap by 0.02 eV.", "As the Fermi level rises through the gap, the defect's charge goes from +1 to 0. (+1/0) is shallow: no deeper state of its electron was found, and a hydrogen-like model with a calculated band mass of 0.11 free-electron masses binds it by under 0.01 eV. No negative state was found to be stable in the gap (though the crossing (+1/−1) lies only 0.17 eV inside the conduction band).", "Counting from the valence-band top, the study from r²SCAN's energies, in the same gap, has (+1/0) at 1.02 eV.", "At a charge of +1, it has 4 Se at 2.28 to 2.33 Å, where Si had 4 Se at 2.30 Å."]}, "run_times": {"this_property": ["Our DFT code, HSE06 single point with band energies (16 atoms, 54 k-points, bands at 1 k-point): 3.5 min on 16 vCPUs (AMD EPYC).", "Our DFT code, r²SCAN single point with band energies (16 atoms, 54 k-points, bands at 4 k-points): 27 s on 4 vCPUs (AMD EPYC).", "Our DFT code, r²SCAN DFPT permittivity and Born charges with their ground state (16 atoms, 36 k-points): 6.0 min on 16 vCPUs (AMD EPYC).", "Our DFT code, r²SCAN DFPT Γ-point phonons with their ground state (16 atoms, 36 k-points): 62 min on 16 vCPUs (AMD EPYC).", "pydefect, finite-size charge corrections, 10 runs: 2 to 3 s each on 4 vCPUs, summing to 22 s.", "Its runs, timed or not, include those on the perfect crystal, and the semilocal search for the defect's structures."]}}